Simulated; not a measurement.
{"formula": "MgZnSeS", "space_group": "R3m", "property": "large polarons", "method": {"name": "r²SCAN, by Fröhlich's model and Feynman's solution of it, from the band masses, the Born charges and the vibrations at Γ", "program": "dft", "known_error": "In our tests on six simple semiconductors and halides, the electrons' coupling lay within 20% of the value that follows from measurements in five (listed by Devreese, arXiv:cond-mat/0004497) and was half of it in CuCl (whose measured phonon we took from memory), and holes, edges of d or f bands and compounds of Pb, Bi or Po weren't tested."}, "notes": ["Spin–orbit coupling is left out. Where the edge is made of the p, d or f levels of Se, it can change a mass severalfold, and the other values change with the mass.", "Masses are in electron masses, at the polar phonons' energy from each band edge, and α is the Fröhlich coupling. The model leaves out short-range forces, which can trap a carrier whatever its α.", "The remaining notes are on the crystal's structure and ground state.", "The gap in r²SCAN is typically 20 to 30% too narrow, by our tests."], "values": {"electron_frohlich_coupling": 0.585, "electron_polaron_binding_meV": 24, "electron_polaron_mass_m_e": 0.2, "hole_frohlich_coupling": 1.24, "hole_polaron_binding_meV": 51, "hole_polaron_mass_m_e": 1.0, "mean_longitudinal_polar_phonon_meV": 40}, "structure": {"cell": {"a": 4.011, "c": 19.619}, "sites": [["Mg", "3a", 0, 0, 0], ["Zn", "3a", 0, 0, 0.4923], ["Se", "3a", 0, 0, 0.8683], ["S", "3a", 0, 0, 0.3731]], "relaxed_in": "r²SCAN", "starting_structure": "a calculated one from the Alexandria database"}, "ground_state": {"method": "r²SCAN", "program": "dft", "energy_above_hull_meV_per_atom": 26, "magnetic_order": "none"}, "notes_on_the_results": {"notes": ["ε∞ is 4.94 and ε₀ is 7.79, and 1/ε∞ − 1/ε₀, as a mean over directions, is 0.0742. The longitudinal polar modes that screen most lie between 27 and 48 meV.", "Electrons, at Γ: the conductivity mass is 0.18, and α uses ⟨√m⟩² = 0.18. Summed over the polar modes, α is 0.58, and with a mean phonon of 40 meV the length √(ħ/2mω) is 22.9 Å. The polaron is bound by 23.7 meV, and its mass is 0.20.", "Holes, at Γ: the conductivity mass is 0.80, and α uses ⟨√m⟩² = 0.80, over 2 bands. Summed over the polar modes, α is 1.24, and with a mean phonon of 41 meV the length √(ħ/2mω) is 10.8 Å. The polaron is bound by 51.1 meV, and its mass is 1.0. With the band's anisotropy, the coupling is taken to add to the polaron's mass as α = 1.49 would in a round band. By direction and band, the masses run from about 0.15 to 9.0 or more, so one mass stands for them only roughly."]}, "run_times": {"this_property": ["r²SCAN DFPT Γ-point phonons, permittivity and Born charges with their ground state (4 atoms, 196 k-points, 196-point k-mesh for the density and further k-points of its own for the field's response): 27 s on 4 vCPUs (AMD EPYC).", "r²SCAN single point with band energies (4 atoms, 108 k-points, bands at 56 k-points): 6 s on 4 vCPUs (AMD EPYC).", "Together these used 2.2 vCPU-minutes."]}}